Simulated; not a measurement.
{"property": "binding energies and charge levels of a defect pair", "host": "zircon, ZrSiO₄", "formula": "ZrSiO4", "space_group": "I4_1/amd", "defect": "an interstitial H next to an interstitial H", "symbol": "H_i–H_i", "method": "The defects' values and the gaps are calculated by DFT, and not measured. The main ones are the hybrid HSE06's, with PBE0's and r²SCAN's beside them where those were obtained. The program is the DFT code, a plane-wave PAW code, at 420 eV, with one mean-value k-point in each supercell. In every functional the cell is held at r²SCAN's lattice, and the host's sites and the distances between them are r²SCAN's. At each charge r²SCAN relaxed many starts in the small cell (sites, bonds made or broken, spins and random moves), and the best of those in the main cell. HSE06 then relaxed the best few at the charges that might be stable, with further starts where a carrier might settle on one atom. PBE0, whose gap is wider, relaxed HSE06's lowest states again. Charged cells have Kumagai and Oba's correction (Phys. Rev. B 89, 195205), by our own code, with the static permittivity. Band edges are the perfect crystal's in the same functional, a hybrid's from a coarse mesh plus r²SCAN's change to a fine one, and they aren't shifted to the measured gap. As a check of the size, r²SCAN's lowest structures were relaxed again in the large cell. There is no spin–orbit coupling, dispersion term or vibrational energy. Each run's spin is collinear and fixed. Open shells with no net spin were tried only on dangling bonds in a covalent crystal, or where some moments had turned over by themselves. Holes on separate anions were mostly tried only with parallel spins, so their net spin is undecided.", "known_error": "Against 60 measured levels of pairs, most of them in Si and none a deep one in an oxide, this method's HSE06 missed by 0.09 eV on average and by at most 0.42, so close levels or spins may be in the wrong order, and 14 of the 60 came out metastable or at or beyond a band's edge. Against 18 measured binding energies HSE06 missed by 0.21 eV on average and by at most 0.74, nearly always binding too strongly. Other functionals' values weren't checked against measurements. Levels in wide-gap oxides and nitrides are probably less sure, since they move with the share of exact exchange. The large cell moved about 95% of r²SCAN's levels and bindings by 0.09 eV or less, though it tends to move a layered host's further. Searching 61 defects again, with three times the random moves, found a lower state in HSE06 for 5 of them, by 0.2 to 0.5 eV, and at 7 of 183 stable charges.", "definitions": "The two parts are nearest neighbours of their kinds of site, and an interstitial lies beside its partner or on an atom beside it. A binding energy is the separate parts' energy less the pair's, so it's positive where they attract. At a fixed charge the parts share it in the cheapest way that their counted states allow, which may leave a hole (h⁺) or an electron (e⁻) to the crystal. At a given Fermi level each has its own stable charge, and electrons come and go at that level. A neutral defect is the lowest of its neutral state and its charged ones with their carriers given to the crystal, at the band's edge or self-trapped. Each charge has the lowest sites, shape and spin that were found for it, so a level may join states on unlike sites. Levels are thermodynamic. Stable charges, structures and unlabelled values are HSE06's. A level at or just beyond an edge is of a localised state, and may lie inside the real gap, above all where HSE06's is too narrow. Another functional's values are for the same charges, from its own valence band, and may lie outside its own gap. They're left out where no such state was obtained in it, or its lowest isn't counted. A state isn't counted if a carrier has over 30% of its weight spread on the far half of the atoms, so shallow, hydrogen-like levels are missing, and such a donor or acceptor shows as charged across the gap. Nor is one in which the host breaks down at an extreme charge, by joining its anions with more holes than the parts bring or by further atoms leaving their sites, though most that have a milder charge's shape do count, as do most pairs with v_O at +2. Such states weren't searched in full. A state's energy is its cell's less the perfect cell's, with its electrons exchanged at the valence band's top and no reservoir for its atoms. Its nearest atoms are in Å from its middle. An atom's moment is the spin in its share of the cell, which can be a neighbour's dangling bond's. A small v is a vacancy.", "notes_with_values_in_HSE06_unless_they_name_another_method": ["Some of these results are doubtful; see the notes after them."], "band_gap_eV": {"HSE06": 6.45, "PBE0": 7.23, "r2SCAN": 5.24}, "binding_energies": {"at_fixed_charge": [{"reaction": "H_i(+1) + H_i(+1) → H_i–H_i(+2)", "binding_eV": {"HSE06": -0.22, "PBE0": -0.22, "r2SCAN": -0.22, "r2SCAN_in_the_large_cell": -0.22}}, {"reaction": "H_i(-1) + H_i(+1) → H_i–H_i(0)", "binding_eV": {"HSE06": 1.51, "PBE0": 1.53, "r2SCAN": 1.61, "r2SCAN_in_the_large_cell": 1.62}}, {"reaction": "H_i(-1) + H_i(-1) → H_i–H_i(-2)", "binding_eV": {"HSE06": -0.23, "PBE0": -0.22, "r2SCAN": -0.23, "r2SCAN_in_the_large_cell": -0.23}}], "by_fermi_level_in_HSE06": [{"fermi_level": "the valence band's top", "reaction": "H_i(+1) + H_i(+1) → H_i–H_i(+2)", "binding_eV": {"HSE06": -0.22}}, {"fermi_level": "mid-gap", "reaction": "H_i(+1) + H_i(+1) → H_i–H_i(+2)", "binding_eV": {"HSE06": -0.22}}, {"fermi_level": "the host's own trapped electron's", "reaction": "H_i(-1) + H_i(-1) → H_i–H_i(-2)", "binding_eV": {"HSE06": -0.23}}], "between_neutral_defects_in_HSE06": {"binding_eV": {"HSE06": 3.69}, "with_their_carriers_in_the_crystal": []}}, "stable_charges_in_HSE06": [2, 0, -2], "charge_transition_levels": [{"transition": "(+2/0)", "above_valence_band_eV": {"HSE06": 3.86, "PBE0": 4.24, "r2SCAN": 2.93, "r2SCAN_in_the_large_cell": 2.93}, "below_conduction_band_in_HSE06_eV": 2.6}, {"transition": "(0/-2)", "above_valence_band_eV": {"HSE06": 5.59, "PBE0": 5.99, "r2SCAN": 4.77, "r2SCAN_in_the_large_cell": 4.78}, "below_conduction_band_in_HSE06_eV": 0.86}], "levels_of_metastable_charges_between": [{"transition": "(+2/+1)", "above_valence_band_eV": {"HSE06": 5.41, "r2SCAN": 4.56}, "below_conduction_band_in_HSE06_eV": 1.04}, {"transition": "(+1/0)", "above_valence_band_eV": {"HSE06": 2.3, "r2SCAN": 1.31}, "below_conduction_band_in_HSE06_eV": 4.15}, {"transition": "(0/-1)", "above_valence_band_eV": {"HSE06": 6.13, "r2SCAN": 5.24}, "below_conduction_band_in_HSE06_eV": 0.32}, {"transition": "(-1/-2)", "above_valence_band_eV": {"HSE06": 5.05, "r2SCAN": 4.3}, "below_conduction_band_in_HSE06_eV": 1.4}], "parts_alone": {"H_i": {"stable_charges_in_HSE06": [1, -1], "charge_transition_levels": [{"transition": "(+1/-1)", "above_valence_band_eV": {"HSE06": 4.72, "PBE0": 5.12, "r2SCAN": 3.85, "r2SCAN_in_the_large_cell": 3.85}, "below_conduction_band_in_HSE06_eV": 1.73}], "levels_of_metastable_charges_between": [{"transition": "(+1/0)", "above_valence_band_eV": {"HSE06": 5.81, "r2SCAN": 5.03}, "below_conduction_band_in_HSE06_eV": 0.64}, {"transition": "(0/-1)", "above_valence_band_eV": {"HSE06": 3.63, "r2SCAN": 2.67}, "below_conduction_band_in_HSE06_eV": 2.82}]}}, "states": [{"method": "HSE06", "charge": 2, "stable_for_fermi_levels_eV": [0.0, 3.86], "net_spin_μB": 0, "structure": "One H lies between the sites, with 1 O at 0.99 Å. One H lies between the sites, with 1 O at 0.99 Å. Those two atoms are 3.61 Å apart.", "energy_eV": {"HSE06": -37.008}, "of_which_Kumagai_Oba_correction_eV": 0.551, "nearest_atoms": ["H 1.63 0.00 0.77", "H -1.63 0.00 -0.77", "O -1.69 0.99 -0.76", "O 0.66 0.13 0.65", "O -1.79 -1.79 -0.36", "O 3.46 0.14 1.13", "Si 0.32 1.47 1.66", "Si -3.09 1.32 0.17", "O 0.31 -0.72 -1.77", "O -3.03 -0.73 -2.48", "O 1.52 -2.01 2.00", "O 2.38 -1.97 -0.33", "O 2.44 1.40 -1.01", "O 1.53 1.48 2.71", "Si -3.03 -1.95 -1.41", "O -3.13 0.11 1.23", "Si 3.66 1.38 0.09", "Zr 0.31 -2.11 0.10", "Zr 0.45 1.43 -1.48", "O -4.17 1.37 -1.02", "O 0.27 2.55 0.47", "O -0.91 1.36 -3.27", "Zr 3.63 -2.00 1.59", "Zr -3.07 1.35 -2.99"]}, {"method": "HSE06", "charge": 1, "stable_for_fermi_levels_eV": null, "net_spin_μB": 1, "structure": "One H lies between the sites, with 1 O at 0.99 Å. One H lies between the sites, with 1 O at 0.98 Å. Those two atoms are 3.64 Å apart. Its largest moments, in μB, are 0.71 on Zr.", "energy_eV": {"HSE06": -31.599}, "of_which_Kumagai_Oba_correction_eV": 0.15}, {"method": "HSE06", "charge": 0, "stable_for_fermi_levels_eV": [3.86, 5.59], "net_spin_μB": 0, "structure": "One H lies between the sites, with 1 H at 0.73 Å, 4 O at 1.91 to 2.27 Å and 1 Zr at 2.22 Å. One H lies between the sites, with 1 H at 0.73 Å, 4 O at 1.91 to 2.27 Å and 1 Zr at 2.22 Å. Those two atoms are 0.73 Å apart.", "energy_eV": {"HSE06": -29.295}, "of_which_Kumagai_Oba_correction_eV": 0, "nearest_atoms": ["H 0.09 0.09 0.35", "H -0.09 -0.09 -0.35", "O 0.61 1.93 0.44", "O -1.93 -0.61 -0.44", "O 0.54 -1.83 1.06", "O 1.83 -0.54 -1.07", "Zr -1.55 1.54 0.00", "O -1.52 0.33 1.89", "O -0.34 1.51 -1.89", "Si 1.78 -1.78 0.00", "Si 1.79 1.65 1.50", "Si -1.65 -1.79 -1.50", "O 1.71 0.37 2.51", "O -0.38 -1.71 -2.52", "Zr -1.61 -1.79 1.48", "Zr 1.79 1.61 -1.49"], "next_state_found": {"method": "HSE06", "higher_by_eV": {"HSE06": 0.35}, "net_spin_μB": 0, "structure": "One H lies between the sites, with 1 O at 0.98 Å. One H lies between the sites, with 1 Si at 1.49 Å. Those two atoms are 2.98 Å apart."}}, {"method": "HSE06", "charge": -1, "stable_for_fermi_levels_eV": null, "net_spin_μB": 1, "structure": "One H lies between the sites, with 1 H at 0.74 Å, 4 O at 2.04 to 2.28 Å and 1 Zr at 2.29 Å. One H lies between the sites, with 1 H at 0.74 Å, 5 O at 1.99 to 2.38 Å and 1 Zr at 2.31 Å. Those two atoms are 0.74 Å apart. Its largest moments, in μB, are 0.57 on Zr and 0.10 on Zr.", "energy_eV": {"HSE06": -23.16}, "of_which_Kumagai_Oba_correction_eV": 0.101}, {"method": "HSE06", "charge": -2, "stable_for_fermi_levels_eV": [5.59, 6.45], "net_spin_μB": 0, "structure": "One H lies between the sites, with 1 H at 1.70 Å, 2 Zr at 1.92 to 1.95 Å and 4 O at 2.13 to 2.30 Å. One H lies between the sites, with 1 Si at 1.59 Å, 1 H at 1.70 Å and 1 Zr at 1.92 Å. Those two atoms are 1.70 Å apart.", "energy_eV": {"HSE06": -18.111}, "of_which_Kumagai_Oba_correction_eV": 0.416, "nearest_atoms": ["H 0.01 0.71 -0.46", "H -0.01 -0.71 0.46", "Si 1.19 -0.93 1.49", "Zr 1.01 -0.76 -1.17", "Zr 1.16 2.22 -0.03", "O -1.10 -1.17 -1.20", "O 1.84 0.32 0.60", "O -0.98 2.60 -0.41", "O 1.46 -2.26 0.54", "O 1.44 1.17 -2.00", "O 0.00 -0.92 2.65", "Si -2.19 -0.96 -0.01", "O -2.15 0.28 1.04", "O -2.16 -2.15 1.10", "O -0.03 2.27 1.91", "Si -2.16 2.42 -1.50"], "next_state_found": {"method": "HSE06", "higher_by_eV": {"HSE06": 0.07}, "net_spin_μB": 0, "structure": "One O lies between the sites, with 1 Si at 1.71 Å, 2 H at 2.11 to 2.14 Å and 2 Zr at 2.14 to 2.16 Å. One H lies between the sites, with 1 H at 1.92 Å, 2 Zr at 1.92 to 2.02 Å, 3 O at 2.10 to 2.23 Å and 1 Si at 2.29 Å. One H lies between the sites, with 1 Si at 1.55 Å. A 3-fold site of O is empty, 1.04 Å from the O, 1.22 Å from the H and 1.36 Å from the H. Of the host's other atoms, these have drawn together: Zr–Si from 3.63 to 2.99 Å."}}], "search": {"charges_tried": [-4, -3, -2, -1, 0, 1, 2], "r2SCAN_relaxations_in_the_small_cell": 355, "r2SCAN_relaxations_in_the_main_cell": 48, "HSE06_relaxations": 17}, "host_crystal": {"lattice": "relaxed in r²SCAN", "primitive_cell_Å": ["3.3118 3.3118 2.9941", "-3.3118 -3.3118 2.9941", "3.3118 -3.3118 -2.9941"], "atoms_Å": ["Zr 0.0000 -1.6559 0.7485", "Zr 3.3118 -1.6559 2.2456", "Si 3.3118 -1.6559 -0.7485", "Si 0.0000 -1.6559 3.7426", "O 3.3118 -2.8747 -1.8211", "O 0.0000 -0.4371 4.8152", "O 1.2188 -1.6559 2.6700", "O 2.0930 -1.6559 0.3241", "O 0.0000 -3.7489 1.1729", "O 3.3118 0.4371 1.8211", "O -1.2188 -1.6559 2.6700", "O 4.5306 -1.6559 0.3241"], "static_permittivity_in_r2SCAN_xx_yy_zz": [12.6, 12.6, 11.9], "supercells": {"small": {"atoms": 96, "nearest_image_Å": 11.1}, "main": {"atoms": 180, "nearest_image_Å": 13.8, "matrix": [[-3, -2, -2], [2, 0, -1], [0, -1, 2]], "k_point": [0.23, -0.23, -0.25]}, "large": {"atoms": 360, "nearest_image_Å": 16}}}, "notes_on_the_results": {"notes_with_values_in_HSE06_unless_they_name_another_method": ["In HSE06 the host traps an electron by itself, 0.09 eV from the band's edge, so a further one that a defect holds no more than 0.05 eV deeper isn't counted."]}, "run_times": ["search of many r²SCAN relaxations, four at a time, in the small cell, 9 runs (97 to 98 atoms): 600 to 2,204 s each on 16 vCPUs (AMD EPYC).", "r²SCAN relaxation, in the main cell, 49 runs: 53 to 460 s each on 8 vCPUs (AMD EPYC, Intel Xeon).", "HSE06 band edges, in the primitive cell (12 atoms): 13 s on 32 vCPUs (AMD EPYC).", "r²SCAN band edges, in the primitive cell, 2 runs (12 atoms): 6 to 14 s each on 32 vCPUs (AMD EPYC).", "HSE06 relaxation, in the main cell, 18 runs: 6 to 30 s each on one H100.", "r²SCAN relaxation, in the large cell, 4 runs: 5 to 7 s each on one H100.", "PBE0 relaxation, in the main cell, 4 runs: 6 to 7 s each on one H100.", "PBE0 band edges, in the primitive cell (12 atoms): 22 s on 32 vCPUs (AMD EPYC)."]}